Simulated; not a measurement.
{"step": "H2* + F* → HF* + H*", "face": "C54-TiSi₂(111)", "about": "Part of a network of reactions for the thermal atomic layer deposition of TiSi2 on itself. The slab was cut from the crystal at rev-vdW-DF2's lattice (a = 4.805, b = 8.267, c = 8.541 Å), and is 6.9 Å thick, with its lowest 42% of atoms held and Si outermost. In rev-vdW-DF2 it had the lowest surface energy of 26 endings of 9 low-index faces that aren't polar, each in its smallest cell, at chemical potentials midway between those of the film's equilibria with its two neighbouring solids. In rev-vdW-DF2's tests of this slab with Cl, CO and an adatom, a finer k-mesh than the energies' moved an energy of adsorption by up to 0.01 eV (1.1%), a wider cell (where the site was the same) by 0.006 eV (0.5%), and more held layers by 0.04 eV (3.5%), where the percentages are of those energies' mean size. The film is taken to be this form of the crystal, though it may grow in another, or be amorphous.", "method": "Plane-wave PAW DFT in our DFT code. rev-vdW-DF2 made the structures and vibrations, from starts that learned potentials proposed, and r²SCAN+rVV10, optB88-vdW and RPBE are single points on those structures. optB88-vdW is close kin to rev-vdW-DF2, so their agreement shows little, and RPBE has no dispersion, so it binds large fragments too weakly. A star marks what is adsorbed. Each fragment is alone in its cell on a clean face, where a film that grows is crowded and rough. Energies are electronic, with no zero-point energy unless they say so. The slab is Ti24Si48, with its lowest 30 atoms held, in a cell of 1.36 nm² by 22.5 Å, with a dipole correction. Its k-mesh is 2×2 shifted for structures and 3×3 for energies, which are extrapolated from a Gaussian smearing of 0.2 eV. Each energy had a search for lower electronic states. rev-vdW-DF2's also tested for a magnet, and the other methods have spin only where it found one. Wavenumbers are with the slab held still, so by the reduced mass the stretch of a bond to one of its atoms is too low, by up to about half where that atom is much the lighter. Reactants and products are each at their lowest found, and apart, from runs that aren't among those timed here. For a metal complex that any cycle doses, a whole silane, H2, O2, O3 and N2O, that is only among the forms in which it lands from the gas. Atoms count as bonded within 1.22 times the sum of their covalent radii plus 0.1 Å, and hollows of different stacking aren't told apart.", "search": "The learned potential PET-MAD began 18 scans and 40 guesses with the bonds half made, and refined the lowest, which it also tried at 24 other places. Another learned potential climbed from 32 copies of the lowest tops. DFT tried 4 of the lowest paths, and a lower one may exist. Moves between sites and conformers are taken to be faster than the step. One calculator jumped between all these structures, which is the likely cause of any warning on its trajectory's energy.", "known_errors": ["Against 15 barriers of small molecules on Ru, Rh, Ir and NiAl, derived from measurements (three are those of functionals that match molecular beams, one of them RPBE), the mean absolute error was 0.41 eV (46% of the mean size) in rev-vdW-DF2, 0.50 (55%) in r²SCAN+rVV10, 0.35 (39%) in optB88-vdW and 0.16 (18%) in RPBE. On average rev-vdW-DF2 put the 7 from the gas 0.56 eV (77%) too low, the 5 splittings on the surface 0.29 eV (31%) too low and the 3 recombinations 0.28 eV (22%) too high. In rev-vdW-DF2, 29 differences between them of over 0.2 eV (0.87 on average) were 58% off, and 86% had the right sign. So rev-vdW-DF2 missed our pass mark (0.2 eV and 25%, with differences under 50% off and 85% right in sign). RPBE met it. Trends between faces are barely tested. No measured case had a halogen, a precursor or a large ligand, or was on Mo or a silicide.", "A random 162 steps were searched again on PET-MAD alone, about three times as hard and from another seed. In rev-vdW-DF2 its top was over 0.1 eV lower (about 14% of a typical barrier) in 24, and that much higher in 11. Only 10 of the lower ones were converged saddles that lead to the products, and those were at most 0.5 eV lower.", "As a test of the program alone, VASP made r²SCAN+rVV10 single points on the same structures for 1099 steps of smaller fragments without spin. Its barriers differed from our DFT code's by a mean 0.004 eV (0.6% of their mean size), and by at most 0.03."], "outcome": "The top is a saddle that was converged on DFT's forces, with a negative curvature along its mode. DFT relaxations from its two sides gave the structures before and after it. Those could stop at 0.05 eV/Å, so either may be a shelf and no true minimum. It's the highest point of a path of several stages, not all of which DFT followed.", "top_above_the_reactants_eV": {"rev-vdW-DF2": 1.11, "r²SCAN+rVV10": 1.16, "optB88-vdW": 1.24, "RPBE": 1.3, "range": "0.19 eV, 16% of their mean size (0.13 eV without RPBE)"}, "reaction_energy_eV": {"rev-vdW-DF2": 0.71, "r²SCAN+rVV10": 0.68, "optB88-vdW": 0.81, "RPBE": 0.81, "range": "0.13 eV, 17% of their mean size (0.13 eV without RPBE)", "signs": "agree"}, "rates": {"about": "By transition-state theory, at kT/h over the highest in free energy of the top and the two sides, with no tunnelling, diffusion or count of equivalent paths. Where two fragments meet, a constant is per site, and is to be multiplied by both coverages. The adsorbate's atoms vibrate harmonically on a rigid slab, with imaginary modes and those under 50 cm⁻¹ raised to that, which understates the entropy of what is loosely bound.", "°C": [200, 300, 400], "forward": {"rev-vdW-DF2_zero_point_change_to_the_top_eV": 0.02, "rev-vdW-DF2_prefactor_over_the_top_at_300_°C_per_s": "7.7e+09", "log10_rate_constant_per_s": {"rev-vdW-DF2": [-2.0, -0.1, 1.3], "r²SCAN+rVV10": [-2.5, -0.5, 0.9], "optB88-vdW": [-3.3, -1.2, 0.3], "RPBE": [-4.1, -1.8, -0.2], "range": [2.1, 1.7, 1.5], "range_without_RPBE": [1.3, 1.1, 1.0]}}, "backward": {"rev-vdW-DF2_zero_point_change_to_the_top_eV": -0.09, "rev-vdW-DF2_prefactor_over_the_top_at_300_°C_per_s": "3.4e+11", "log10_rate_constant_per_s": {"rev-vdW-DF2": [8.3, 8.8, 9.2], "r²SCAN+rVV10": [7.4, 8.1, 8.6], "optB88-vdW": [8.0, 8.6, 9.0], "RPBE": [7.2, 7.9, 8.4], "range": [1.1, 0.9, 0.8], "range_without_RPBE": [0.9, 0.7, 0.6]}}}, "in_rev-vdW-DF2": {"apart": {"H2*": "no bond to the slab", "F*": "F to 1 Si", "HF*": "no bond to the slab", "H*": "H to 1 Si and 1 Ti"}, "along_the_path": {"before": {"eV_against_the_top_on_the_structures_mesh": -1.2, "parting_H1–H2_Å": 0.84, "forming_H1–F3_Å": 2.56, "bonded": "H to 1 Ti (×2); F to 1 Si"}, "top": {"eV_against_the_top_on_the_structures_mesh": 0.0, "parting_H1–H2_Å": 1.12, "forming_H1–F3_Å": 1.1, "bonded": "H to 1 Ti; F to 1 Si"}, "after": {"eV_against_the_top_on_the_structures_mesh": -0.38, "parting_H1–H2_Å": 2.45, "forming_H1–F3_Å": 0.95, "bonded": "H to 1 Si and 1 Ti"}}, "at_the_top": {"bonds_to_the_slab_Å": {"H2–Ti(s)": [1.87], "F3–Si(s)": [2.08]}, "own_bonds_Å": {"H1–F3": 1.1}, "bader_charge_e": -0.65, "bader_charges_e": {"H1": 0.52, "H2": -0.43, "F3": -0.75}, "work_function_eV": {"clean": 4.68, "with_it": 4.81}, "d_band_centre_of_the_bonded_atoms_when_clean_eV": 1.13, "largest_move_of_a_slab_atom_Å": 0.1, "wavenumbers_cm-1": "490i 79 165 252 747 881 1013 1153 1596", "structure_Å": "H1 0.00 0.00 1.37; H2 -0.30 -0.88 0.74; F3 0.41 0.89 1.89; Ti(s) -0.90 -0.28 -0.93; Si(s) 0.34 1.88 0.07"}}, "run_times": ["a search for a fragment's poses with the learned potential PET-MAD (74 atoms): 124 s on 16 vCPUs (AMD EPYC).", "a search for a step's saddles with the learned potential PET-MAD (75 atoms): 1,346 s on 16 vCPUs (AMD EPYC).", "rev-vdW-DF2 search for a saddle and its ends in our DFT code, with the learned potential PET-MAD choosing the steps, 2 runs (75 atoms): 371 to 731 s each on 16 vCPUs (AMD EPYC).", "rev-vdW-DF2 relaxation of a slab in our DFT code (72 atoms): 25 s on 16 vCPUs (AMD EPYC).", "rev-vdW-DF2 single point on a slab in our DFT code, with a search for lower electronic states, 3 runs (72 to 75 atoms): 15 to 187 s each on 16 vCPUs (AMD EPYC).", "r²SCAN+rVV10 single point on a slab in our DFT code, with a search for lower electronic states, 2 runs (72 to 75 atoms): 68 to 129 s each on 16 vCPUs (AMD EPYC).", "optB88-vdW single point on a slab in our DFT code, with a search for lower electronic states, 2 runs (72 to 75 atoms): 23 to 41 s each on 16 vCPUs (AMD EPYC).", "RPBE single point on a slab in our DFT code, with a search for lower electronic states, 2 runs (72 to 75 atoms): 31 to 40 s each on 16 vCPUs (AMD EPYC).", "searches for saddles and their ends with a learned potential, and not DFT (75 atoms): 13 s on one shared H100.", "rev-vdW-DF2 force constants of an adsorbate by finite differences in our DFT code (75 atoms): 198 s on 16 vCPUs (AMD EPYC)."]}